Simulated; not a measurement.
{"series": "Al(dmap)* → Al* + dmap* (dmap is 1-dimethylamino-2-propoxide, C5H12NO) on θ-CuAl₂(001)", "what_changes": "the layer that covers the face", "about": "These values are gathered from the members' own records, and the series may have further members that aren't given here. A pair of members is compared in the methods that have both. The methods disagree on it if two put it in opposite orders, each by more than any stated margin, and it's otherwise too close to tell if one is within that margin. Signs are counted likewise. A percentage is null where the mean size is within the margin. Agreement between methods doesn't show that they're right.", "quantities": [{"quantity": "the top above the reactants, in eV", "methods_and_checks": ["Plane-wave PAW DFT. rev-vdW-DF2 made the structures and vibrations, from starts that learned potentials proposed, and r²SCAN+rVV10, optB88-vdW and RPBE are single points on those structures. optB88-vdW is close kin to rev-vdW-DF2, so their agreement shows little. RPBE has no dispersion, so it binds large fragments too weakly, to the slab and to each other. A star marks what is adsorbed. Energies are electronic, with no zero-point energy unless they say so. PET-MAD ran with D3 dispersion. A covered cell keeps its whole layer, and no barrier to getting through that is counted. Against 15 barriers of small molecules on Ru, Rh, Ir and NiAl, derived from measurements (three are those of functionals that match molecular beams, one of them RPBE), the mean absolute error was 0.41 eV (46% of the mean size) in rev-vdW-DF2, 0.50 (55%) in r²SCAN+rVV10, 0.35 (39%) in optB88-vdW and 0.16 (18%) in RPBE. On average rev-vdW-DF2 put the 7 from the gas 0.56 eV (77%) too low, the 5 splittings on the surface 0.29 eV (31%) too low and the 3 recombinations 0.28 eV (22%) too high. In rev-vdW-DF2, 29 differences between them of over 0.2 eV (0.87 on average) were 58% off, and 86% had the right sign. So rev-vdW-DF2 missed our pass mark (0.2 eV and 25%, with differences under 50% off and 85% right in sign). RPBE met it. Trends between faces are barely tested. No measured case had a halogen, a precursor or a large ligand, or was on Mo or a silicide. That check is of clean faces. Among spectators only two values were checked, water's binding among O on Ru and CO's barrier to burning among O on Rh (with 0.44 of a layer, against the measured 0.5), and the mean absolute error was 0.18 eV (20% of the mean size) in rev-vdW-DF2, 0.33 (37%) in r²SCAN+rVV10, 0.18 (21%) in optB88-vdW and 0.27 (30%) in RPBE. These are too few for a pass."], "members": [{"member": "none", "note": "The reactants are still whole on both sides of this saddle, so it only changes how they're bound.", "rev-vdW-DF2": 1.05, "r²SCAN+rVV10": 1.08, "optB88-vdW": 1.06, "RPBE": 1.12}, {"member": "dmap*, 5 in the cell, or 2.7 a nm² (dmap is 1-dimethylamino-2-propoxide, C5H12NO)", "note": "On the lowest proposed path DFT couldn't converge this step's saddle, so the barrier is only an estimate, which may be too high or too low. Its own record lists doubts. ", "r²SCAN+rVV10": 0.82, "optB88-vdW": 0.87, "RPBE": 1.84}]}]}